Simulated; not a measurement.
{"formula": "Fe3Ni7", "space_group": "C2/m", "property": "magnetocrystalline anisotropy and orbital moments", "method": {"name": "r²SCAN with spin–orbit coupling, in the projected form, by second variation, summed by tetrahedra, without the spins' canting", "program": "dft", "known_error": "On 20 ferromagnetic metals in our tests, given their measured structures and orders, it had the measured easy direction for 16 and the anisotropy constant within a factor of two for 10, but another order can reverse its sign. r²SCAN has no unique form for spins that can tilt. On 60 random magnets with small cells, in the DFT code but with smearing, older PAW data and coarser k-meshes, the spin–orbit part in its multicollinear form, which we trust less, differed from the projected form's by a median of 21%, and had the other sign for 6."}, "notes": ["The anisotropy field is 2K/M, the magnetic hardness is √(K/μ₀M²), and the bound on the energy product is for a coercivity as large as that field.", "The anisotropy is for 0 K, and includes the dipolar energy. We haven't tested the orbital moments against measurements.", "An element's sites are numbered as they come in the structure.", "The remaining notes are on the crystal's structure and ground state.", "r²SCAN puts the magnetic metals Cr, Fe and Co too low in energy beside many of their compounds, so one that has been made can seem unstable, most of all where that element is among its competing phases.", "r²SCAN can give a metal moments that are too large, or that the real one lacks, and can choose the wrong order."], "structure": {"cell": {"a": 12.756, "b": 3.531, "c": 4.97, "beta": 102.17}, "sites": [["Fe", "2a", 0, 0, 0], ["Fe", "4i", 0.1968, 0, 0.6117], ["Ni", "2c", 0, 0, 0.5], ["Ni", "4i", 0.2003, 0, 0.1079], ["Ni", "4i", 0.3993, 0, 0.6935], ["Ni", "4i", 0.4014, 0, 0.1967]], "relaxed_in": "r²SCAN", "starting_structure": "a calculated one from the Alexandria database"}, "values": {"anisotropy_constant_MJ_per_m3": 0.2, "anisotropy_energy_meV_per_magnetic_atom": 0.014, "easy_axis": "[−0.31 0 1]", "hard_axis": "[0.45 0 1]", "direction_is_clear_of_the_k_point_error": true, "anisotropy_field_T": 0.33, "magnetic_hardness_parameter": 0.33, "bound_on_the_energy_product_kJ_per_m3": 314, "spin_magnetisation_T": 1.52, "orbital_moments_μB": {"spins along [−0.31 0 1]": {"Fe1": 0.054, "Fe2": 0.053, "Ni1": 0.043, "Ni2": 0.042, "Ni3": 0.044, "Ni4": 0.048}, "spins along b": {"Fe1": 0.056, "Fe2": 0.052, "Ni1": 0.042, "Ni2": 0.045, "Ni3": 0.043, "Ni4": 0.047}}}, "measured": ["Measured on Fe0.3Ni0.7 (alloy, fcc, Fm-3m): magnetic anisotropy constant 0.00068 MJ/m³ (287 K, K1; nominal composition).", "Measured on Fe0.3Ni0.7 (alloy, Fm-3m): saturation moment per atom 1.26 μB (magnetisation)."], "ground_state": {"method": "r²SCAN", "program": "dft", "energy_above_hull_meV_per_atom": 14, "magnetic_order": "ferromagnetic"}, "notes_on_the_results": {"notes": ["Spin–orbit coupling is added to the collinear state by second variation. In r²SCAN the spin moments within atomic spheres are Fe1 3.18, Fe2 3.12, Ni1 0.82, Ni2 0.81, Ni3 0.82, Ni4 0.79 μB. The magnetic atoms are taken to be those of Fe1, Fe2, Ni1, Ni2, Ni3 and Ni4.", "The easiest direction is [−0.31 0 1]. Spins along b cost 0.0137 meV per magnetic atom more, and along [0.45 0 1], the hardest, 0.0208. The barrier between the first two is K = 0.201 MJ/m³, to within about 0.023 from the k-points and how they are summed.", "In meV per magnetic atom, the energy along b less that along [−0.31 0 1] is made of +0.0110 from spin–orbit coupling in second variation with smearing, +0.0032 from removing the smearing and −0.0004 from the dipolar fields between the atoms (without a sample's shape). Half the change in each element's spin–orbit energy is Fe −0.0008, Ni +0.0115. That splits what two elements cause together equally between them, and would add up to the first part if second order were exact.", "Orbital moments are means over a site's atoms, projected on orthogonalised (Löwdin) atomic orbitals, in second variation, and positive where parallel to the atom's spin.", "The dipolar part is summed over the spin density of the run without spin–orbit coupling. It leaves out each atom's field on itself, taking an atom to be all the points that lie nearest to it.", "In its projected form, r²SCAN sees the spin density only along the direction that is being tested, so a tilt of the spins away from that direction has no exchange field. Symmetry lets the spins cant when they lie along some of these directions. The projected form leaves out the energy of that canting, which can exceed the whole anisotropy, and reverse its sign.", "The finest k-mesh has 3,240 points. The directions' energies are summed on it by tetrahedra, which have no smearing but converge more slowly with the k-mesh. The density, the spin and orbital moments and the elements' shares have a Gaussian smearing of 0.1 eV. The PAW data and the cutoff, of 561 eV, are the defaults of the DFT code."]}, "run_times": {"this_property": ["r²SCAN single point (10 atoms, 405 k-points, spin-polarised): 36 s on 8 vCPUs (Intel Xeon).", "NumPy and SciPy, dipolar sum over the spin density: 6 s on 8 vCPUs (Intel Xeon).", "r²SCAN single point with force-theorem magnetic anisotropy, continued from the converged state (10 atoms, 405 k-points, 3,240-point k-mesh for the non-self-consistent bands, spin-polarised): 7.2 min on 8 vCPUs (Intel Xeon).", "Together these used 63 vCPU-minutes."]}}